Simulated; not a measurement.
{"formula": "NbP4O12", "space_group": "C2/c", "property": "band gap", "method": {"name": "HSE06, without phonons or spin–orbit coupling", "program": "dft", "known_error": "In our one test on a magnet of a 4d or 5d metal HSE06's gap was about 2 eV wider than the measured one, and in 44 magnetic insulators of 3d metals it missed by 0.7 eV on average."}, "notes": ["An atomic sphere holds only a third to three quarters of a 4d or 5d ion's spin.", "Coordinates of k are in the reciprocal axes of the conventional cell.", "The remaining notes are on the crystal's structure and ground state.", "r²SCAN can choose the wrong magnetic order, or give one to a crystal that really has none."], "caution": "The crystal's structure or ground state is in some doubt; see the notes after the results.", "values": {"band_gap_eV": 2.37, "gap_type": "indirect, but nearly direct", "valence_top_at": "zone-boundary point k = (0, 0, 0.5)", "conduction_bottom_at": "zone-boundary point k = (1, 0, 0)", "least_direct_gap_eV": 2.39, "least_direct_gap_at": "zone-boundary point k = (1, 0, 0)", "sizes_of_the_largest_moments_within_atomic_spheres_μB": {"Nb": 0.48}}, "structure": {"cell": {"a": 12.141, "b": 8.367, "c": 10.356, "beta": 121.42}, "sites": [["Nb", "4e", 0, 0.0547, 0.25], ["P", "8f", -0.0003, 0.2638, 0.973], ["P", "8f", 0.2009, 0.4844, 0.1871], ["O", "8f", 0.0282, 0.1244, 0.9058], ["O", "8f", 0.0248, 0.2328, 0.4018], ["O", "8f", 0.1131, 0.3616, 0.6602], ["O", "8f", 0.1179, 0.3846, 0.033], ["O", "8f", 0.1856, 0.0432, 0.3251], ["O", "8f", 0.2294, 0.4024, 0.3248]], "relaxed_in": "r²SCAN", "starting_structure": "a calculated one from the Materials Project"}, "ground_state": {"method": "r²SCAN", "program": "dft", "energy_above_hull_meV_per_atom": 16, "band_gap_eV": 0.96, "magnetic_order": "antiferromagnetic", "kind_of_order_is_decided_in_this_method": false}, "notes_on_the_results": {"notes": ["The remaining notes are on the crystal's structure and ground state.", "Learned potentials relaxed some other structures of this formula and put them higher, and DFT didn't calculate them, so one may still be lower.", "The magnetic order is undecided, since the lowest states are too close to rank with confidence.", "The gap depends on the order: in r²SCAN and on the same k-points, another state, with a net moment of 1.0 μB per formula unit, has a gap that is 0.20 eV narrower."]}, "run_times": {"this_property": ["HSE06 single point with band energies (34 atoms, 18 k-points, bands at 4 k-points, spin-polarised): 2.4 min on 16 vCPUs (Intel Xeon)."]}}